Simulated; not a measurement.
{"material": "amorphous SiO₂/largely crystalline HfO₂ with an oxide layer of 75% Ce and 25% Tc", "family": "dipole layers between amorphous silica and largely crystalline hafnia", "design": {"dopant": "Ce", "codopant": "Tc", "share": 25}, "added_cations_1e14_per_cm2": {"Ce": 5.44, "Tc": 1.81}, "method": "Learned potentials made this structure. NEP89 quenched the two films, and PET-MAD relaxed them, and then, with every mass set to 25 u, melted the middle of the stack at 5000 K, held it at 3200 K for 4.5 ps, cooled it to 1400 K in 9 ps and then to 100 K, and relaxed it. r²SCAN at 500 eV (PAW, Γ point, dipole correction) then relaxed it for up to 12 steps, towards 0.12 eV/Å. Atoms tagged 0 stayed where the potentials put them, and those tagged 2 moved as one body. The undoped stacks' and crystalline oxides' values were calculated beforehand in the DFT code, with the same PAW files. A threshold shift is the vacuum step of a blank, which is the same stack with a layer of HfO₂, less this stack's. In trials with Tc alone, no chain of bonds joined the silica to the hafnia in 8 of 11 cells. The shift of such a cell is that of two separate faces with the oxide between them, and not of a bonded gate stack.", "check_against_measurements": "This method missed its check: for six elements, differences between mean shifts were 0.32 V off, where 0.25 was allowed and predicting no change gives 0.44. That supports a large change's direction, and not its size. The other quantities are unchecked. No measured shift was compared for Ce. No measured shift was compared for Tc.", "limits": "There is no silicon channel, gate metal or fixed charge, and the layer was put at the interface by hand. The potentials have no explicit long-range electrostatics. PET-MAD's energies favour large dipoles more than r²SCAN's do, so it probably exaggerates differences between layers. The slab's free faces can set its gap. The melt's height is fixed by an assumed volume for each oxide, which the added thickness mostly repeats.", "note": "This is one small glass. Its step scatters from glass to glass by 0.6 to 1.2 V, depending on the layer, so only the mean of many is a prediction. A state's shares are as the DFT code divides it among the atoms, and another division would give other shares.", "zero_of_the_shifts": "The blank only adds HfO₂ to HfO₂, which should shift nothing, yet its vacuum step lies 0.26 ± 0.05 V from that of the stack with no layer, for an unknown cause. So the zero of these shifts is unsure by about that much, and those from the blank were mostly more negative than the measured ones.", "threshold_shift_of_all_cells_V": {"mean": -0.52, "standard_error": 0.061, "cells": 114, "mean_from_the_stack_with_no_layer": -0.253}, "r2SCAN": {"vacuum_step_hafnia_less_silica_eV": -0.8, "slab_gap_eV": 0.649, "highest_filled_state_shares": {"O": 0.93, "Si": 0.0, "Hf": 0.06, "Tc": 0.0, "Ce": 0.0}, "lowest_empty_state_shares": {"O": 0.06, "Si": 0.0, "Hf": 0.0, "Tc": 0.01, "Ce": 0.93}, "threshold_shift_V": -0.771, "largest_force_left_eV_per_angstrom": 0.405, "dopants": {"Ce": {"effective_coordination_number": 4.62, "oxygen_bond_angstrom": 2.211, "share_of_its_oxygens_on_Si": 0.36, "share_of_its_oxygens_on_Hf": 0.61}, "Tc": {"effective_coordination_number": 4.23, "oxygen_bond_angstrom": 1.746, "share_of_its_oxygens_on_Si": 0.22, "share_of_its_oxygens_on_Hf": 0.11}}, "Si_O_Si_bridges": 42, "oxygens_on_one_Si": 12, "O_O_bonds": 0}, "structure_from_the_learned_potentials": {"cell_angstrom": [10.5, 10.5, 30.0], "elements": "O Si Si O O Si Si O O Si O O O O O O Si Si O O O O O Si O O O O O Si O O Si Si Si O O O O O Si O Si O O Si O Si O O O O O O Si Si Si O Si O Si O O O O O Si Si Si O O O O O O O Hf O O Hf Hf O Hf O Hf O O Hf O O O Hf O O Hf O Hf O O Hf O O O O Hf O O O Hf Hf O O O Hf O Hf O Hf O O O Hf O Hf O Hf O O O Hf O O Hf O O Hf O Hf O O O Hf O O O Tc O O O Ce O O Ce Ce O Ce O O O O O O O O Tc Ce Ce O O O O", "tags": "011101101001001000001100111100000101100011010011010001100011010011011000122121121211212112122221111211222212211222212111211221121211122122112122111111111111111111111111111", "positions_angstrom": [[3.617, 1.126, 7.324], [8.328, 1.164, 11.925], [1.118, 0.017, 15.083], [8.219, 0.925, 10.287], [2.63, 7.328, 5.497], [4.997, 5.638, 12.06], [0.422, 0.151, 11.286], [6.095, 4.151, 5.734], [10.268, 6.584, 11.042], [1.507, 3.139, 6.12], [9.418, 0.23, 5.951], [1.58, 8.149, 9.728], [2.141, 4.634, 5.881], [0.182, 6.115, 5.943], [6.274, 3.068, 10.106], [10.441, 2.784, 5.788], [6.279, 2.517, 5.925], [1.749, 6.162, 6.273], [7.219, 9.412, 6.803], [8.988, 1.961, 7.874], [3.94, 9.176, 13.197], [3.113, 3.539, 17.43], [2.459, 2.173, 5.223], [8.832, 9.543, 6.904], [3.707, 4.93, 11.377], [3.998, 8.967, 10.533], [0.944, 9.011, 14.522], [2.819, 1.954, 9.906], [9.32, 8.074, 6.508], [2.61, 7.685, 8.593], [4.846, 8.746, 6.264], [6.202, 2.205, 7.524], [6.778, 5.261, 6.725], [4.486, 5.192, 15.023], [9.443, 6.507, 6.879], [9.95, 0.992, 12.282], [7.996, 2.751, 12.091], [1.699, 2.822, 7.715], [9.465, 6.393, 8.511], [7.808, 2.2, 5.473], [0.722, 7.86, 11.055], [5.466, 6.923, 11.15], [3.26, 8.761, 6.041], [0.442, 4.405, 9.957], [5.09, 1.649, 5.208], [9.194, 1.832, 6.249], [0.265, 0.958, 9.858], [3.046, 9.178, 11.865], [9.324, 9.931, 8.402], [8.362, 4.813, 10.42], [3.969, 6.852, 8.907], [2.619, 8.9, 7.518], [6.53, 4.688, 8.225], [2.23, 3.212, 13.319], [7.27, 3.847, 11.154], [3.077, 2.262, 8.351], [6.088, 8.315, 7.17], [6.265, 6.781, 6.68], [9.744, 5.507, 9.901], [10.267, 0.882, 15.138], [3.602, 1.123, 5.693], [7.259, 1.081, 15.469], [8.343, 5.433, 6.38], [1.749, 6.509, 7.881], [10.294, 9.153, 11.279], [1.036, 9.864, 21.113], [5.746, 3.326, 8.602], [9.308, 0.89, 9.092], [4.933, 7.771, 9.896], [5.972, 8.356, 8.803], [3.092, 10.142, 5.19], [4.138, 3.494, 8.451], [4.136, 9.626, 20.533], [0.266, 8.062, 22.786], [0.314, 9.814, 24.741], [9.085, 0.944, 19.45], [1.68, 9.812, 23.266], [3.898, 8.525, 15.986], [6.607, 1.239, 19.165], [6.929, 2.805, 23.284], [7.59, 9.866, 18.98], [5.518, 1.06, 22.796], [7.969, 2.874, 19.649], [4.236, 2.954, 20.505], [9.521, 4.556, 24.376], [6.645, 7.831, 19.191], [8.373, 9.81, 24.806], [0.176, 4.643, 20.634], [0.394, 3.336, 16.519], [8.04, 4.555, 22.998], [6.684, 4.594, 19.234], [6.929, 6.306, 23.284], [3.116, 9.81, 24.8], [8.375, 6.309, 24.806], [1.68, 2.811, 23.263], [6.692, 9.848, 20.987], [5.194, 7.898, 20.604], [1.446, 6.319, 21.176], [1.259, 8.257, 18.811], [6.932, 9.807, 23.28], [9.505, 6.337, 20.862], [9.168, 8.373, 19.465], [5.559, 2.805, 24.757], [5.514, 4.555, 22.798], [1.679, 6.312, 23.266], [2.795, 8.062, 22.982], [4.277, 1.736, 12.443], [8.044, 8.057, 22.993], [9.519, 8.058, 24.376], [5.368, 4.625, 20.748], [6.758, 6.296, 21.195], [5.515, 8.051, 22.797], [8.374, 2.805, 24.81], [9.521, 1.059, 24.375], [5.56, 6.304, 24.757], [5.219, 0.968, 20.557], [0.264, 4.561, 22.785], [2.713, 2.768, 19.182], [6.668, 8.291, 15.179], [3.819, 1.014, 18.937], [0.316, 2.811, 24.742], [8.035, 6.262, 19.48], [6.688, 2.81, 21.215], [4.262, 4.559, 24.378], [5.559, 9.808, 24.747], [0.36, 7.95, 20.63], [8.088, 6.925, 17.427], [2.798, 1.06, 22.98], [9.201, 4.552, 19.164], [4.262, 8.058, 24.378], [4.215, 6.183, 20.623], [2.007, 10.441, 11.646], [0.182, 1.219, 20.691], [2.794, 4.564, 22.982], [0.315, 6.309, 24.743], [1.615, 4.744, 16.992], [0.268, 1.065, 22.784], [4.264, 1.058, 24.377], [1.47, 10.296, 16.686], [1.524, 2.805, 21.092], [8.046, 1.058, 22.99], [6.037, 7.646, 17.094], [3.117, 2.811, 24.793], [3.117, 6.312, 24.797], [6.262, 9.621, 17.486], [3.583, 2.128, 13.916], [2.907, 5.431, 15.394], [5.525, 2.809, 16.883], [6.308, 4.708, 12.128], [10.056, 8.114, 17.246], [2.002, 7.858, 12.132], [8.226, 2.775, 17.47], [2.105, 3.575, 11.054], [3.137, 9.518, 18.359], [4.317, 7.849, 18.492], [5.98, 9.902, 14.332], [9.011, 9.936, 17.324], [2.23, 0.872, 14.253], [5.395, 5.865, 16.143], [0.931, 6.689, 16.42], [9.479, 2.897, 21.011], [4.621, 6.088, 13.598], [7.336, 0.216, 12.764], [1.431, 4.536, 19.022], [7.018, 2.642, 16.172], [10.186, 1.444, 17.173], [2.617, 7.653, 14.767], [4.562, 3.625, 14.505], [4.527, 1.13, 15.055], [7.274, 3.827, 15.012], [1.154, 1.454, 18.909]]}, "structure_after_r2SCAN": {"cell_angstrom": [10.5, 10.5, 30.0], "elements": "O Si Si O O Si Si O O Si O O O O O O Si Si O O O O O Si O O O O O Si O O Si Si Si O O O O O Si O Si O O Si O Si O O O O O O Si Si Si O Si O Si O O O O O Si Si Si O O O O O O O Hf O O Hf Hf O Hf O Hf O O Hf O O O Hf O O Hf O Hf O O Hf O O O O Hf O O O Hf Hf O O O Hf O Hf O Hf O O O Hf O Hf O Hf O O O Hf O O Hf O O Hf O Hf O O O Hf O O O Tc O O O Ce O O Ce Ce O Ce O O O O O O O O Tc Ce Ce O O O O", "tags": "011101101001001000001100111100000101100011010011010001100011010011011000122121121211212112122221111211222212211222212111211221121211122122112122111111111111111111111111111", "positions_angstrom": [[3.617, 1.126, 7.324], [8.441, 1.274, 11.936], [0.93, 0.498, 14.902], [8.271, 0.949, 10.313], [2.63, 7.328, 5.497], [5.033, 5.711, 11.987], [0.481, 0.234, 11.193], [6.095, 4.151, 5.734], [10.289, 6.654, 11.052], [1.507, 3.139, 6.12], [9.418, 0.23, 5.951], [1.597, 8.147, 9.735], [2.141, 4.634, 5.881], [0.182, 6.115, 5.943], [6.302, 3.083, 10.101], [10.441, 2.784, 5.788], [6.279, 2.517, 5.925], [1.749, 6.162, 6.273], [7.219, 9.412, 6.803], [8.988, 1.961, 7.874], [3.929, 9.447, 13.156], [2.681, 3.967, 16.919], [2.459, 2.173, 5.223], [8.832, 9.543, 6.904], [3.724, 5.022, 11.301], [4.021, 8.961, 10.525], [0.678, 9.468, 14.451], [2.826, 2.032, 9.927], [9.32, 8.074, 6.508], [2.61, 7.685, 8.593], [4.846, 8.746, 6.264], [6.202, 2.205, 7.524], [6.778, 5.261, 6.725], [4.148, 5.667, 14.843], [9.443, 6.507, 6.879], [10.08, 1.127, 12.2], [8.104, 2.858, 12.048], [1.699, 2.822, 7.715], [9.465, 6.393, 8.511], [7.808, 2.2, 5.473], [0.735, 7.942, 11.072], [5.598, 6.915, 11.045], [3.26, 8.761, 6.041], [0.404, 4.459, 9.96], [5.09, 1.649, 5.208], [9.194, 1.832, 6.249], [0.303, 0.99, 9.752], [3.076, 9.3, 11.826], [9.324, 9.931, 8.402], [8.322, 4.932, 10.437], [3.969, 6.852, 8.907], [2.619, 8.9, 7.518], [6.53, 4.688, 8.225], [2.299, 3.417, 13.227], [7.275, 3.9, 11.148], [3.077, 2.262, 8.351], [6.088, 8.315, 7.17], [6.265, 6.781, 6.68], [9.719, 5.579, 9.926], [10.215, 1.543, 14.825], [3.602, 1.123, 5.693], [6.674, 2.305, 14.905], [8.343, 5.433, 6.38], [1.749, 6.509, 7.881], [10.319, 9.249, 11.239], [0.918, 10.639, 20.667], [5.746, 3.326, 8.602], [9.31, 0.895, 9.079], [4.946, 7.775, 9.877], [5.972, 8.356, 8.803], [3.092, 10.142, 5.19], [4.138, 3.494, 8.451], [3.895, 10.509, 20.473], [0.096, 8.868, 22.433], [0.145, 10.619, 24.388], [8.907, 1.703, 19.11], [1.511, 10.618, 22.913], [3.869, 9.302, 15.807], [6.424, 1.964, 18.815], [6.76, 3.611, 22.932], [7.416, 10.635, 18.558], [5.349, 1.866, 22.443], [7.78, 3.641, 19.297], [4.056, 3.836, 20.115], [9.352, 5.362, 24.024], [6.399, 8.59, 18.727], [8.204, 10.615, 24.454], [0.006, 5.42, 20.268], [-0.089, 4.143, 16.113], [7.871, 5.361, 22.645], [6.518, 5.395, 18.894], [6.76, 7.112, 22.931], [2.947, 10.616, 24.448], [8.206, 7.115, 24.453], [1.511, 3.617, 22.911], [6.482, 10.586, 20.596], [5.018, 8.782, 20.281], [1.212, 7.111, 20.807], [0.922, 8.903, 18.532], [6.763, 10.613, 22.927], [9.272, 7.078, 20.508], [8.878, 9.225, 19.201], [5.39, 3.611, 24.404], [5.344, 5.36, 22.445], [1.51, 7.118, 22.913], [2.626, 8.868, 22.629], [4.602, 1.787, 12.992], [7.874, 8.863, 22.64], [9.35, 8.864, 24.023], [5.178, 5.486, 20.405], [6.569, 7.154, 20.828], [5.346, 8.857, 22.445], [8.204, 3.611, 24.457], [9.352, 1.864, 24.022], [5.391, 7.109, 24.404], [5.067, 1.795, 20.262], [0.094, 5.366, 22.432], [2.524, 3.532, 18.845], [6.34, 8.672, 14.938], [3.651, 1.801, 18.72], [0.147, 3.617, 24.389], [7.84, 7.029, 19.104], [6.496, 3.579, 20.847], [4.093, 5.365, 24.026], [5.389, 10.613, 24.394], [0.03, 8.709, 20.343], [8.172, 7.651, 17.13], [2.628, 1.865, 22.627], [9.029, 5.301, 18.801], [4.093, 8.864, 24.026], [4.043, 7.04, 20.278], [2.06, 10.544, 11.52], [-0.03, 2.015, 20.366], [2.624, 5.37, 22.63], [0.146, 7.115, 24.39], [1.317, 5.347, 16.577], [0.099, 1.871, 22.432], [4.094, 1.864, 24.024], [1.195, 10.878, 16.525], [1.328, 3.594, 20.723], [7.877, 1.864, 22.637], [5.458, 8.46, 16.855], [2.948, 3.616, 24.44], [2.947, 7.118, 24.445], [6.198, 10.364, 16.872], [3.55, 2.427, 14.155], [2.516, 5.854, 14.852], [5.33, 3.761, 16.989], [6.268, 4.689, 12.14], [9.874, 8.844, 16.86], [1.996, 8.014, 12.168], [7.996, 3.36, 17.118], [2.094, 3.692, 11.04], [2.53, 10.467, 18.566], [4.003, 8.94, 18.356], [5.936, 10.478, 14.408], [8.814, 10.734, 16.946], [2.22, 1.084, 14.096], [4.651, 6.624, 16.047], [0.963, 7.376, 16.233], [9.284, 3.678, 20.66], [4.629, 6.352, 13.426], [7.5, 0.377, 12.871], [1.265, 5.255, 18.626], [6.654, 3.662, 15.975], [10.006, 2.176, 16.834], [2.513, 8.206, 14.773], [4.451, 4.056, 14.605], [4.067, 1.711, 15.624], [6.937, 5.115, 15.18], [1.02, 2.115, 18.612]]}, "run_times": ["melt and quench of 2 cells with the learned potential PET-MAD, 64 runs (171 atoms): 2,659 to 7,281 s each on 4 vCPUs (AMD EPYC, Intel Xeon).", "r²SCAN relaxation, 127 runs (171 atoms): 703 to 15,956 s each on 16 vCPUs (AMD EPYC, Intel Xeon).", "HSE06 single point, 4 runs (171 atoms): 905 to 3,491 s each on 16 vCPUs (AMD EPYC, Intel Xeon).", "r²SCAN relaxation, with no result as it passed its time limit: 21,604 s on 16 vCPUs (AMD EPYC)."]}